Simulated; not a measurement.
{"formula": "BiMnO(PO4)", "space_group": "P2_1/c", "property": "orbital make-up of the electronic states", "method": {"name": "r²SCAN+U (U = 1.7 eV on Mn), with Löwdin's projections of the states", "program": "our DFT code", "known_error": "In our tests on eleven compounds of Cr to Ni, VASP's U, which acts on other orbitals than our DFT code's, gave the d states 1 to 9 points more of the valence edge, in one made the lowest empty state another band's, and moved the d states' centre up by up to 0.4 eV and the anion's p down by up to 0.6 in the five where those were compared, while another choice of orbitals often changes a share by 10 to 60% of itself."}, "notes": ["Our DFT code projects the states on free atoms' orbitals, made orthogonal by Löwdin's method, and our own script averages over energy, so counts and shares are approximate.", "A shell's centre is the mean energy of the middle 80% of its filled states, over all its element's atoms, and its marks are the means around their 10% and 90% points. Its count includes its share of the bonds, so a formally empty shell has one too.", "What a shell has below the lowest energy that is counted, as in the 2s bands of N, O and F, is left out, so its count can be short.", "Energies are from the valence-band top, and states are counted down to −12 eV, or −17 for Bi 6s. A shell may have gaps between its marks, so its centre is a mean and needn't be a level. Weight in a distant band can pull a mark far out, and the centre too.", "The U lowers the filled states of the shell that it acts on and raises the empty ones, so these figures depend on its size.", "The shares of the highest filled and the lowest empty state are means over any states that are degenerate with them. Those within 0.3 eV can differ, since a flatter band nearby can outweigh that state.", "The rest of the states lies in shells that aren't named, such as most elements' outer s, or in no orbital, as between the atoms. Most metals' empty p shells aren't projected on, so their neighbours' counts and shares take in part of that weight.", "These states are calculated without spin–orbit coupling, which would split Bi 6p.", "The remaining notes are on the crystal's structure and ground state.", "In our tests on oxides of divalent Mn or Ni, the gap in r²SCAN with a U was mostly too narrow, by up to 1.8 eV.", "With spin–orbit coupling a gap in r²SCAN+U is usually too narrow, so it needn't be nearer the real one than the gap without.", "r²SCAN+U can choose the wrong magnetic order, or give one to a crystal that really has none."], "caution": "The crystal's structure or ground state is in some doubt; see the notes after the results.", "structure": {"cell": {"a": 5.37, "b": 11.371, "c": 7.634, "beta": 112.29}, "sites": [["Bi", "4e", 0.0643, 0.0969, 0.1861], ["Mn", "4e", 0.4432, 0.0896, 0.8119], ["P", "4e", 0.1867, 0.6501, 0.9795], ["O", "4e", 0.1198, 0.172, 0.5991], ["O", "4e", 0.2347, 0.0232, 0.9852], ["O", "4e", 0.27, 0.5783, 0.838], ["O", "4e", 0.2709, 0.5823, 0.1677], ["O", "4e", 0.3179, 0.727, 0.5078]], "relaxed_in": "r²SCAN+U (U = 1.7 eV on Mn)", "starting_structure": "a measured one from the Crystallography Open Database"}, "values": {"filled_shells": {"Bi 6s": {"electrons_per_atom": 1.8, "centre_eV": -9.02, "lower_mark_eV": -11.1, "upper_mark_eV": -2.1}, "Bi 6p": {"electrons_per_atom": 1.3, "centre_eV": -4.52, "lower_mark_eV": -7.3, "upper_mark_eV": -1.8}, "Mn 3d": {"electrons_per_atom": 5.2, "centre_eV": -2.12, "lower_mark_eV": -4.8, "upper_mark_eV": -0.3}, "P 3p": {"electrons_per_atom": 1.0, "centre_eV": -6.37, "lower_mark_eV": -7.1, "upper_mark_eV": -3.7}, "O 2p": {"electrons_per_atom": 5.1, "centre_eV": -3.97, "lower_mark_eV": -7.4, "upper_mark_eV": -1.7}}, "shares_within_0.3_eV_of_the_valence_band_top_percent": {"Mn 3d": 54, "O 2p": 40, "Bi 6p": 2, "the rest": 4}, "shares_within_0.3_eV_of_the_conduction_band_bottom_percent": {"Bi 6p": 69, "O 2p": 11, "P 3p": 2, "Mn 3d": 2, "Bi 6s": 1, "the rest": 15}, "shares_of_the_highest_filled_state_percent": {"Mn 3d": 54, "O 2p": 41, "Bi 6p": 1, "the rest": 4}, "shares_of_the_lowest_empty_state_percent": {"Bi 6p": 75, "O 2p": 10, "P 3p": 1, "Mn 3d": 1, "the rest": 12}}, "ground_state": {"method": "r²SCAN+U", "program": "our DFT code", "energy_above_hull_meV_per_atom": 0, "magnetic_order": "antiferromagnetic"}, "notes_on_the_results": {"notes": ["The remaining notes are on the crystal's structure and ground state.", "The ground state's band edges weren't searched for again with spin–orbit coupling, so its gap with that may be too wide."]}, "run_times": {"this_property": ["Our DFT code, r²SCAN+U single point with density of states (64 atoms, 36 k-points, 240-point k-mesh for the density of states, spin-polarised): 4.5 min on 16 vCPUs (AMD EPYC)."]}}